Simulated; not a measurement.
{"formula": "MnGeAs2", "space_group": "I-42d", "property": "the paramagnet's gap, local moments and mass enhancement, from its d electrons' repulsion", "method": {"name": "DFT+DMFT, starting from the crystal as relaxed in r²SCAN", "program": "w2dynamics 1.1.5; Quantum ESPRESSO 7.5; TRIQS 4.0.2", "settings": {"double_counting": "following", "kelvin": 600, "anion_u": true}, "run_in": "r²SCAN+DMFT at 600 K", "by_quantity": ["band gap: r²SCAN+DMFT at 600 K, paramagnetic"], "in_general": "Dynamical mean-field theory solves open d shells' density–density repulsion by quantum Monte Carlo, without magnetic order, spin–orbit coupling or correlations between atoms. It starts from DFT, with a fixed U lowering anions' p levels. U is from linear response (±0.5 eV), and J 70% of the atom's. Gaps are mostly within 1 eV of measurement (Fe₂O₃'s is nearly doubled), γ within about threefold. Some Mott insulators stay metallic. Its bands are r²SCAN's, or PBEsol's if that loop fails, lets a d count run away or loses a high spin. In our tests, whose pseudopotentials kept their model core charges, its gaps on r²SCAN's and PBEsol's bands differed by up to about 0.8 eV, either way. On r²SCAN's bands with those pseudopotentials, over a third of the high-spin oxides of Mn, Fe and Co didn't settle, and so got no values. On PBEsol's, the fluoride MnF₂'s gap is 2 to 4 eV too narrow. Quantum ESPRESSO gives the bands and U. TRIQS gives the orbitals and lattice sums, and w2dynamics the Monte Carlo, which TRIQS repeats. Our own scripts run the loop, fit the self-energy, and derive gaps, masses and γ.", "caveats": ["A broad band may give none, though it holds many states. The gap is found from a self-energy that is continued from imaginary frequencies, so gaps that differ by under about 0.4 eV may differ only by noise.", "Hund's coupling, the double counting and the use of a U on anions were chosen here to suit measured gaps, masses and heat capacities, perhaps including this crystal's."]}, "values": {"paramagnet's_state_by_DMFT_(insulator_semimetal_bad_metal_damped_metal_or_Fermi_liquid)": "insulator", "paramagnet's_gap_by_DMFT_in_eV": 0.7, "magnetic_ions'_share_of_the_states_at_the_poorer_edge_of_the_gap_by_DMFT_taken_as_0_if_there_is_no_gap_or_a_wide_band_sets_it_in_%": 16, "mass_enhancement_by_DMFT": null, "electronic_heat_capacity_coefficient_γ_by_DMFT_per_formula_unit_in_mJ/(mol_K²)": null, "paramagnet's_largest_lasting_local_moment_along_one_axis_by_DMFT_in_μB": 4.7, "largest_instantaneous_local_moment_along_one_axis_by_DMFT_in_μB": 4.7}, "structure": {"cell": {"a": 5.823, "c": 11.066}, "sites": [["Mn", "4a", 0, 0, 0], ["Ge", "4b", 0, 0, 0.5], ["As", "8d", 0.2619, 0.25, 0.125]], "relaxed_in": "r²SCAN", "starting_structure": "a calculated one from the Alexandria database"}, "notes_on_the_results": {"notes": ["DFT+DMFT of the paramagnet at 600 K, by w2dynamics and TRIQS on Quantum ESPRESSO's r²SCAN bands without spin (with a GGA's pseudopotentials, remade without their model core charges). The p levels are lowered by a fixed U, from linear response in other compounds: 2 eV on As. The d shells have U from linear response in PBEsol and J at 70% of the free atom's: 5.7 and 0.76 eV for Mn.", "The paramagnet is an insulator, with a gap of 0.7 eV, where the bands have none. In their nearest 0.5 eV, the main bodies of states are 21% Mn d on the filled side and 16% Mn d on the empty one. They begin 0.4 eV further apart than the gap's edges, so the few states that set it may be of another kind.", "Mn's d shell holds 5.12 electrons with its share of the bonds (5.84 in the bands), and that number fluctuates by ±0.50. Electrons in each orbital, lowest level first (x lies along a, and z at right angles to a and b): e (dz²) 0.99; e (dx²−y²) 1.00; t₂ (dxz and dyz) 1.04 × 2; t₂ (dxy) 1.05.", "Mn's moment is 4.70 μB at any instant, as a root mean square along one axis, and 4.66 μB of that lasts rather than being screened. Its d states peak at about −3.1 and +2.8 eV from the middle of the gap. Peaks that lie over 1 eV away are rough, and may merge. A broad band may give none, though it holds many states. The gap is found from a self-energy that is continued from imaginary frequencies, so gaps that differ by under about 0.4 eV may differ only by noise."], "on_the_method": {"caveats": ["In their nearest 0.5 eV, the main bodies of states are 21% Mn d on the filled side and 16% Mn d on the empty one. They begin 0.4 eV further apart than the gap's edges, so the few states that set it may be of another kind."]}}, "run_times": {"this_calculation": ["Quantum ESPRESSO, DFPT@PBEsol linear-response Hubbard U with its ground state (8 atoms, 1 perturbed atom, coarse k- and q-meshes): 23 min on 16 vCPUs (AMD EPYC)."]}}